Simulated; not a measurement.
{"formula": "SrPdZrTe3", "space_group": "P2_1/m", "property": "plasma frequency and Fermi velocity", "method": {"name": "r²SCAN+rVV10", "program": "The DFT code and BoltzTraP2 26.3.1", "known_error": "In our tests on 28 metals, its plasma frequencies missed the measured ones by 13% in the median and were mostly too high, most of all in the magnets Fe and FeSn, at 1.7 and 2.6 times the measured."}, "notes": ["BoltzTraP2 interpolated the bands from 3598 irreducible k-points. The sums over the Fermi surface are at 300 K, without spin–orbit coupling. The plasma frequency is Drude's, unscreened. All electrons are taken to have one mean free path λ, which isn't calculated. Correlations that make electrons heavier are left out."], "caution": "Some of these results are doubtful; see the notes after them.", "structure": {"cell": {"a": 8.083, "b": 4.152, "c": 10.407, "beta": 107.8}, "sites": [["Sr", "2e", 0.246, 0.25, 0.2024], ["Pd", "2e", 0.4144, 0.25, 0.8915], ["Zr", "2e", 0.7915, 0.25, 0.3161], ["Te", "2e", 0.4355, 0.25, 0.641], ["Te", "2e", 0.7751, 0.25, 0.045], ["Te", "2e", 0.9302, 0.25, 0.6253]], "relaxed_in": "r²SCAN+rVV10", "starting_structure": "a calculated one from the Alexandria database"}, "values": {"plasma_frequency_eV": 0.81, "rms_fermi_velocity_1e5_m_per_s": 2.57, "resistivity_times_mean_free_path_1e-16_ohm_m2": 210, "lowest_plasma_frequency_eV": 0.5, "highest_plasma_frequency_eV": 1.05, "resistivity_times_mean_free_path_along_best_axis_1e-16_ohm_m2": 133, "resistivity_times_mean_free_path_along_worst_axis_1e-16_ohm_m2": 450}, "ground_state": {"method": "r²SCAN+rVV10", "program": "dft", "energy_above_hull_meV_per_atom": 25, "magnetic_order": "none"}, "notes_on_the_results": {"notes": ["The plasma frequency is 1.05 eV along b, 0.79 at 8° from a and 0.50 at 8° from the normal to the ab plane, with a root mean square of 0.81. On their own k-mesh, these sums have 0.11 states per eV and atom at the Fermi level.", "The resistivity times λ is 133 × 10⁻¹⁶ Ω m² along b, 221 at 8° from a and 450 at 8° from the normal to the ab plane, with a harmonic mean of 210.", "In this method it has few carriers, whose number rests on a slight overlap of the bands, so these figures are only rough.", "The remaining notes are on the crystal's structure and ground state.", "The ground state's bands, in r²SCAN+rVV10, touch or overlap only slightly, and that functional can close a real gap."]}, "run_times": {"this_property": ["r²SCAN+rVV10 single point with band energies, 11 runs (12 atoms, 140 k-points): from 13 s (bands at 72 k-points) to 71 s (bands at 1,199 k-points) on 16 vCPUs (AMD EPYC), summing to 7.3 min.", "BoltzTraP2, band interpolation and Boltzmann transport, 4 runs (12 atoms, 3 bands): from 2 s (72 irreducible k-points) to 6 s (1,265 irreducible k-points) on 4 vCPUs (Intel Xeon), summing to 13 s.", "BoltzTraP2, band interpolation and Boltzmann transport (12 atoms, 3 bands, 3,598 irreducible k-points): 24 s on 32 vCPUs (AMD EPYC).", "Together these used 2.2 vCPU-hours."]}}